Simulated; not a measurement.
{"formula": "Hg2SnSe4", "space_group": "I-4", "property": "surface energy and band edges", "of": {"face": "(1 0 3)", "terminations": ["Se, with Sn at 0.44 Å beneath it as cut", "Se, with Hg at 0.38 Å beneath it as cut"]}, "method": {"name": "r²SCAN+rVV10 on a slab", "program": "dft"}, "notes": ["The cut breaks 4.9 Hg–Se (2.68 Å) and 1.6 Sn–Se (2.55 Å) bonds per nm², for the two new faces together.", "The slab's two sides differ, so its energy and stress are their means, and any pair of numbers is in the order of the terminations.", "The slab is bare and stoichiometric. A learned potential (PET-OMat) chose its cut.", "The values leave out spin–orbit coupling.", "The remaining notes are on the crystal's structure and ground state.", "Without spin–orbit coupling, a narrow gap in r²SCAN+rVV10 of a compound of Sb, Te, Hg or Tl can be too wide as well as too narrow.", "With spin–orbit coupling a gap in r²SCAN+rVV10 is usually too narrow, so it needn't be nearer the real one than the gap without."], "caution": "Some of these results are doubtful; see the notes after them.", "structure": {"cell": {"a": 5.821, "c": 11.62}, "sites": [["Hg", "2a", 0, 0, 0], ["Hg", "2c", 0, 0.5, 0.25], ["Sn", "2b", 0, 0, 0.5], ["Se", "8g", 0.2069, 0.2734, 0.637]], "relaxed_in": "r²SCAN+rVV10", "starting_structure": "a measured one from the Crystallography Open Database", "slab": {"atoms": 42, "thickness_A": 19.3, "surface_cell": {"a": 5.82, "b": 10.88, "gamma": 105.5}}}, "values": {"mean_surface_energy_J_per_m2": null, "ionisation_energy_eV": null, "electron_affinity_eV": null}, "ground_state": {"method": "r²SCAN+rVV10", "program": "dft", "energy_above_hull_meV_per_atom": 12, "magnetic_order": "none"}, "notes_on_the_results": {"notes": ["As cut, the slab has an electric field inside, from a polar cut or from charge that passes between its sides, and it wasn't relaxed. Another termination of this face needn't have one. Such a field tilts a slab's levels, and makes its energy depend on its thickness. So its figures are unreliable, and none is given as a value."], "on_the_method": {"known_error": "None applies, since it gives no value."}}, "run_times": {"this_property": ["The learned potential PET-OMat, first guess at the structure, which DFT may not use (7 atoms): 11 s on 4 vCPUs (AMD EPYC).", "The learned potential PET-OMat, screening and relaxations of candidate slabs, 5 runs (at most 128 atoms): from 60 s (1 face) to 8.6 min (14 faces) on 16 vCPUs (AMD EPYC), summing to 15 min.", "r²SCAN+rVV10 single point, 32 runs: from 21 s (14 atoms, 90 k-points) to 6.3 min (84 atoms, 32 k-points, cell with vacuum) on 16 vCPUs (AMD EPYC), summing to 64 min.", "r²SCAN+rVV10 single point, 3 runs (7 atoms): from 22 s (165 k-points) to 33 s (176 k-points) on 4 vCPUs (AMD EPYC), summing to 82 s.", "r²SCAN+rVV10 relaxation in a fixed cell, 5 runs (8 k-points, cell with vacuum): from 73 s (42 atoms, 6 steps) to 6.0 min (56 atoms, 15 steps) on 16 vCPUs (AMD EPYC), summing to 18 min.", "r²SCAN+rVV10 single point with band energies, 2 runs (cell with vacuum): 3.2 min (56 atoms, 15 k-points, bands at 22 k-points) and 6.1 min (84 atoms, 12 k-points, bands at 17 k-points) on 16 vCPUs (AMD EPYC).", "r²SCAN+rVV10 single point with band energies, 2 runs (7 atoms, bands at 1 k-point): 10 s (75 k-points) and 11 s (5×5×5 k-mesh) on 4 vCPUs (AMD EPYC).", "HSE06 single point with band energies (7 atoms, 75 k-points, bands at 2 k-points): 21 s on 16 vCPUs (AMD EPYC).", "HSE06 single point, 2 runs (6 k-points, cell with vacuum): 4.3 min (42 atoms) and 12 min (56 atoms) on 16 vCPUs (AMD EPYC).", "Together these used 33 vCPU-hours.", "These runs were for 9 cuts of its faces together."]}}